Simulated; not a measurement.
{"formula": "Rh2PtB2", "space_group": "Cc", "property": "electric field gradients and quadrupole couplings", "method": {"name": "r²SCAN", "program": "dft", "known_error": "These runs use's own PAW data, which differ from the ground state's."}, "notes": ["The gradients are for atoms at rest. Vzz is the tensor's principal value of largest size. A coupling is the size of eQVzz/h, for the isotope's tabulated quadrupole moment Q (Stone, IAEA, INDC(NDS)-0833, 2021). A site's number counts its element's sites in the structure's order.", "Spin–orbit coupling is left out, which can move the gradients at and beside Pt. In our tests it moved some heavy elements' by next to nothing, and Bi's in Bi₂Se₃ by over half.", "We haven't compared a gradient at Pt with measurement, so the known error doesn't cover it."], "structure": {"cell": {"a": 9.365, "b": 5.36, "c": 5.515, "beta": 124.2}, "sites": [["Rh", "4a", 0, 0.0727, 0], ["Rh", "4a", 0.1765, 0.3975, 0.5004], ["Pt", "4a", 0.3547, 0.0718, 0.9989], ["B", "4a", 0.1027, 0.2477, 0.7827], ["B", "4a", 0.2468, 0.2569, 0.2184]], "relaxed_in": "r²SCAN", "starting_structure": "a calculated one from the Alexandria database"}, "values": {"sites": {"Rh1": {"Vzz_1e21_V_per_m2": -5.4, "asymmetry": 0.54}, "Rh2": {"Vzz_1e21_V_per_m2": -5.25, "asymmetry": 0.7}, "Pt": {"Vzz_1e21_V_per_m2": -9.7, "asymmetry": 0.65, "Vzz_axis": "at 49° to its shortest bond (to B)"}, "B1": {"Vzz_1e21_V_per_m2": 0.54, "asymmetry": 0.47, "isotope": "11B", "quadrupole_coupling_size_MHz": 0.528, "highest_NQR_line_MHz": 0.274}, "B2": {"Vzz_1e21_V_per_m2": 0.48, "asymmetry": 0.51, "isotope": "11B", "quadrupole_coupling_size_MHz": 0.466, "highest_NQR_line_MHz": 0.243}}}, "ground_state": {"method": "r²SCAN", "program": "dft", "energy_above_hull_meV_per_atom": 86, "magnetic_order": "none"}, "notes_on_the_results": {"notes": ["By Löwdin's projections in the DFT code, Pt's d orbitals hold 8.80 electrons, and dxy + dx²−y² − (dxz + dyz)/2 − dz² is −0.03, with z along the axis of Vzz. These counts move charge from anions to cations, so they compare only between sites with like neighbours, and to about 0.03 electron. A positive imbalance makes Vzz more positive, but uneven p orbitals, which aren't counted, often outweigh it.", "The gradient at Pt is what is left of large parts that cancel.", "At Rh1, Rh2, B1 and B2, a coarser mesh of k-points may change the gradient by up to a quarter, or by 0.04 × 10²¹ V/m² where it is small."]}, "run_times": {"this_property": ["r²SCAN single point with electric field gradients (10 atoms, 15×15×15 k-mesh): 2.5 min on 16 vCPUs (Intel Xeon).", "r²SCAN single point with electric field gradients on a coarser k-mesh as a check (10 atoms, 12×12×12 k-mesh): 1.8 min on 4 vCPUs (Intel Xeon).", "r²SCAN single point (10 atoms, 9×9×9 k-mesh): 17 s on 16 vCPUs (AMD EPYC).", "Together these used 52 vCPU-minutes."]}}